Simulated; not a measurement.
{"series": "Capture at the levels of In_Hf–La_Hf in monoclinic HfO₂", "what_changes": "the charge", "about": "These values are gathered from the members' own records, and the series may have further members that aren't given here. A pair of members is compared in the methods that have both. The methods disagree on it if two put it in opposite orders, each by more than any stated margin, and it's otherwise too close to tell if one is within that margin. Signs are counted likewise. A percentage is null where the mean size is within the margin. Agreement between methods doesn't show that they're right.", "quantities": [{"quantity": "the level above the valence band, in eV", "methods_and_checks": ["DFT, in supercells of 120 to 224 sites, with the screened hybrid HSE06, r²SCAN with 1/ε∞ of exact exchange (DD-r²SCAN), the middle-range hybrid HISS and plain r²SCAN. Each has its own band edges and its own curves, along the line between the two charges' minima. A small v is a vacancy. HSE06's levels passed their lab check, missing 55 measured ones, mostly in Si, Ge and GaN, by 0.13 eV on average (10% of the gap), while HISS's and r²SCAN's failed it. HSE06's differences within a host missed by 0.14 eV, nearly their own mean size, its only three in oxides were about 0.4 eV too shallow, and no gate oxide or silicon nitride was checked."], "members": [{"member": "(+1/0)", "note": "Its own record has further notes.", "HSE06": 0.26, "DD-r²SCAN": 0.67, "HISS": 0.64}, {"member": "(0/-1)", "note": "-1 is never the stable charge. Its own record has further notes.", "HSE06": 1.36, "DD-r²SCAN": 1.66, "HISS": 1.97, "r²SCAN": 0.36}, {"member": "(-1/-2)", "note": "-1 is never the stable charge. Its own record has further notes.", "HSE06": 1.32, "DD-r²SCAN": 1.77, "HISS": 1.77, "r²SCAN": 0.69}], "agreement": {"margin": 0.03, "all methods": {"on_each_member's_sign": {"agree": 3, "disagree": 0}}, "DD-r²SCAN against HSE06": {"on_each_member's_sign": {"agree": 3, "disagree": 0}, "mean_difference": 0.387, "mean_absolute_difference_as_percent_of_the_mean_size": 39.5, "mean_absolute_difference_in_changes_between_members_as_percent_of_their_mean_size": 13.6}, "HISS against HSE06": {"on_each_member's_sign": {"agree": 3, "disagree": 0}, "on_each_pair's_order": {"agree": 3, "disagree": 0}, "mean_difference": 0.48, "mean_absolute_difference_as_percent_of_the_mean_size": 49.0, "mean_absolute_difference_in_changes_between_members_as_percent_of_their_mean_size": 20.9}, "r²SCAN against HSE06": {"on_each_member's_sign": {"disagree": 0}, "on_each_pair's_order": {"agree": 0}, "mean_difference": -0.815, "mean_absolute_difference_as_percent_of_the_mean_size": 60.8, "mean_absolute_difference_in_changes_between_members_as_percent_of_their_mean_size": 925.0}}}, {"quantity": "the mean of the two charges' relaxation energies, in eV", "methods_and_checks": ["DFT, in supercells of 120 to 224 sites, with the screened hybrid HSE06, r²SCAN with 1/ε∞ of exact exchange (DD-r²SCAN), the middle-range hybrid HISS and plain r²SCAN. Each has its own band edges and its own curves, along the line between the two charges' minima. A small v is a vacancy. These missed their lab check: 20 in HSE06, mostly in GaN, were too large by 0.17 eV on average (53% of their mean), as an offset and not a factor, though changes within a host were good to 28%."], "members": [{"member": "(+1/0)", "note": "Its own record has further notes. HSE06's, DD-r²SCAN's and HISS's rest on an extended curve.", "HSE06": 1.25, "DD-r²SCAN": 1.31, "HISS": 1.32}, {"member": "(0/-1)", "note": "-1 is never the stable charge. Its own record has further notes. HSE06's rests on an extended curve. In r²SCAN the relaxation energy of In_Hf–La_Hf(0) is from a calculated point that the curves leave out, where the carrier has partly spread.", "HSE06": 3.31, "DD-r²SCAN": 3.33, "HISS": 3.75}, {"member": "(-1/-2)", "note": "-1 is never the stable charge. Its own record has further notes. r²SCAN's rests on an extended curve.", "HSE06": 1.3, "DD-r²SCAN": 1.38, "HISS": 1.48, "r²SCAN": 1.09}]}, {"quantity": "the classical barrier to capturing an electron, in eV, where the level is in the gap and the curves give one under 2.5", "methods_and_checks": ["DFT, in supercells of 120 to 224 sites, with the screened hybrid HSE06, r²SCAN with 1/ε∞ of exact exchange (DD-r²SCAN), the middle-range hybrid HISS and plain r²SCAN. Each has its own band edges and its own curves, along the line between the two charges' minima. A small v is a vacancy. These missed their lab check: half of 16 in HSE06 were 0.12 to 2.3 eV where the measured activation energy is under 0.09, so a high one doesn't show that the real capture is slow."], "members": [{"member": "(+1/0)", "note": "Its own record has further notes. HSE06's rests on an extended curve."}, {"member": "(0/-1)", "note": "-1 is never the stable charge. Its own record has further notes. DD-r²SCAN's and r²SCAN's rest on an extended curve.", "HSE06": 0.0, "DD-r²SCAN": 0.02, "HISS": 0.0, "r²SCAN": 0.01}, {"member": "(-1/-2)", "note": "-1 is never the stable charge. Its own record has further notes."}]}, {"quantity": "the classical barrier to capturing a hole, in eV, where the level is in the gap and the curves give one under 2.5", "methods_and_checks": ["DFT, in supercells of 120 to 224 sites, with the screened hybrid HSE06, r²SCAN with 1/ε∞ of exact exchange (DD-r²SCAN), the middle-range hybrid HISS and plain r²SCAN. Each has its own band edges and its own curves, along the line between the two charges' minima. A small v is a vacancy. These missed their lab check: half of 16 in HSE06 were 0.12 to 2.3 eV where the measured activation energy is under 0.09, so a high one doesn't show that the real capture is slow."], "members": [{"member": "(+1/0)", "note": "Its own record has further notes. HSE06's, DD-r²SCAN's and HISS's rest on an extended curve.", "DD-r²SCAN": 0.06, "HISS": 0.08}, {"member": "(0/-1)", "note": "-1 is never the stable charge. Its own record has further notes. r²SCAN's rests on an extended curve."}, {"member": "(-1/-2)", "note": "-1 is never the stable charge. Its own record has further notes. HSE06's, DD-r²SCAN's, HISS's and r²SCAN's rest on an extended curve.", "HSE06": 0.02, "HISS": 0.06, "r²SCAN": 0.02}]}]}